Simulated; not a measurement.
{"formula": "ZrV2B2", "space_group": "I4/mmm", "property": "optical response and colour of a metal", "method": {"name": "r²SCAN", "program": "dft", "known_error": "In our tests on 21 metals, its reflectance near 633 nm missed the measured one by 4 percentage points in the median, but by 19 to 28 in copper, TiN and AuAl₂, and in an earlier test by 38 in VN."}, "notes": ["The spectrum is that of independent particles, without local fields or spin–orbit coupling. The free electrons' damping isn't calculated, but taken as 0.1 eV. The transitions between bands are smeared by 0.1 eV, and their lifetimes, which would smooth peaks and dips, are left out.", "A reflectance is a flat surface's at normal incidence, and the colour is that of its mirror reflection in daylight. They and ε are means over polarisations. The film is free-standing and has that mean ε, and the sunlight is AM1.5G. The sphere is far smaller than the wavelength, and a value for a range is a mean over photon energy. The dip is the lowest clear local minimum from 390 to 750 nm, and its place is only rough.", "The lowest plasmon is taken as the first energy at which ε₁ rises through zero with an ε₂ under 2, or under 5 if that zero is sharp. The strongest peak of energy loss can lie far higher. Over 8 eV ε₁ often grazes zero, so the plasmon can be many eV wide, and another zero could have counted. Its energy hasn't been tested against measurement."], "values": {"unscreened_plasma_energy_of_free_electrons_eV": 4.91, "least_unscreened_plasma_energy_over_polarisations_eV": 4.68, "polarisation_of_plasmon_and_onset": "none, as they are those of the mean ε", "lowest_plasmon_eV": 20.25, "interband_onset_eV": null, "reflectance_percent": {"450 nm": 53, "550 nm": 54, "633 nm": 50, "650 nm": 50}, "permittivity_at_633_nm": {"ε1": 6.7, "ε2": 21}, "dip_in_reflectance": {"wavelength_nm": 660, "reflectance_percent": 50}, "interband_ε2": {"0.5 eV": 49, "0.75 eV": 33, "1 eV": 26, "1.25 eV": 27, "1.5 eV": 20, "2 eV": 21, "3 eV": 19, "5 eV": 10}, "colour_CIELAB": {"L*": 78, "a*": -2, "b*": 0, "C*": 2}, "sunlight_absorbed_by_an_opaque_piece_percent": 42, "daylight_through_a_10_nm_film_percent": 19, "width_of_hyperbolic_range_eV": 0.0, "absorption_of_a_small_sphere_in_water_um2_per_um3": {"400 to 700 nm": 12, "700 to 1350 nm": 5.9}, "mean_interband_ε2_from_800_to_2500_nm": 29}, "structure": {"cell": {"a": 3.417, "c": 9.969}, "sites": [["Zr", "2a", 0, 0, 0], ["V", "4d", 0, 0.5, 0.25], ["B", "4e", 0, 0, 0.4111]], "relaxed_in": "r²SCAN", "starting_structure": "a calculated one from the Open Quantum Materials Database"}, "ground_state": {"method": "r²SCAN", "program": "dft", "energy_above_hull_meV_per_atom": 61, "magnetic_order": "none"}, "notes_on_the_results": {"notes": ["The free electrons' plasma energy is 4.91 eV (5.0 across c and 4.7 along c). The mean ε₁ first rises through zero at 1.50 eV, but with an ε₂ of 21 that is too damped to count as a plasmon. The lowest zero that is sharp, or has little loss, is the plasmon at 20.25 eV.", "The mean ε₂ of the transitions between bands is already over 1 at 0.3 eV, the lowest energy that is looked at, so no onset is given. A clear window, in which it stays under 1 just above the plasmon, is looked for only where the plasmon lies under 5 eV.", "At 633 nm, depending on the polarisation, it reflects 50% across c and 52% along c, a contrast of 2 points.", "The absorption of a small sphere of it in water has no strong, clear peak between 0.5 and 5 eV, but rises to 47 μm² per μm³ by 5 eV. The sphere's plasmon needs ε₁ near −3.5 and a small ε₂.", "From 4.58 eV to 5.27 eV, ε₁ is negative for one polarisation and positive for another, and that is the widest of several such stretches. But to count as hyperbolic it has to be larger in size than ε₂ in both, and no such range is 0.05 eV wide. Within that stretch it comes nearest at 4.75 eV, where ε is −1.4 + 9.4i across c and 1.2 + 8.2i along c."]}, "run_times": {"this_property": ["r²SCAN single point with independent-particle optics (5 atoms, 972 k-points, 486-point k-mesh for the optics, 58 bands, k·p interpolation between the k-points): 35 s on 4 vCPUs (AMD EPYC)."]}}